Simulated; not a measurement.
{"formula": "CsRb2MnO4", "space_group": "I-42m", "property": "band gap", "method": {"name": "HSE06, without phonons or spin–orbit coupling", "program": "dft", "known_error": "In our tests on 44 magnetic insulators of 3d metals, HSE06 missed the measured gap, mostly an edge of absorption, by 0.7 eV on average, and was usually too wide."}, "notes": ["Whether the gap is direct is judged in the zone of the magnetic cell, which is twice as large as the crystal's primitive cell and folds its bands.", "Excitations within a partly filled d shell can absorb light far below this gap.", "The remaining notes are on the crystal's structure and ground state.", "r²SCAN+U can choose the wrong magnetic order, or give one to a crystal that really has none."], "caution": "The crystal's structure or ground state is in some doubt; see the notes after the results.", "structure": {"cell": {"a": 6.716, "c": 7.634}, "sites": [["Cs", "2a", 0, 0, 0], ["Rb", "4d", 0, 0.5, 0.25], ["Mn", "2b", 0, 0, 0.5], ["O", "8i", 0.1474, 0.1474, 0.3738]], "relaxed_in": "r²SCAN+U (U = 1.7 eV on Mn)", "starting_structure": "a calculated one, made by putting other elements into a structure from the Materials Project or the Crystallography Open Database and relaxing it with the learned potential PET-OMat"}, "values": {"band_gap_eV": 3.8, "gap_type": "indirect", "least_direct_gap_eV": 3.86, "sizes_of_the_largest_moments_within_atomic_spheres_μB": {"Mn": 1.59}}, "ground_state": {"method": "r²SCAN+U", "program": "dft", "energy_above_hull_meV_per_atom": 52, "band_gap_eV": 2.43, "magnetic_order": "antiferromagnetic", "kind_of_order_is_decided_in_this_method": false}, "notes_on_the_results": {"notes": ["The remaining notes are on the crystal's structure and ground state.", "The magnetic order is undecided, since the lowest states are too close to rank with confidence.", "The gap depends on the order: in r²SCAN+U and on the same k-points, another state, with a net moment of 2.0 μB per formula unit, has a gap that is 0.13 eV narrower."]}, "run_times": {"this_property": ["HSE06 single point (16 atoms, 32 k-points, spin-polarised): 40 s on 16 vCPUs (Intel Xeon)."]}}